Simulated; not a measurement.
{"formula": "Fe3SnC", "space_group": "Pm-3m", "property": "surface energy and work function", "of": {"face": "(1 1 0)", "termination": "half a plane of Fe, with FeSnC at 1.37 Å beneath it as cut"}, "method": {"name": "r²SCAN on a slab", "program": "dft", "known_error": "In our r²SCAN tests on four faces of Fe and Ni, work functions were 0.25 to 1.0 eV too low, and Fe's mean surface energy matched measurement; other magnets' are untested."}, "notes": ["The slab was started in the crystal's magnetic order, and no other was tried at the face.", "The surface stress is rough: in our test on one face of a metal, it went from 0.8 to 1.9 N/m with the mesh and the thickness.", "The moments are sizes, for each element's outermost atoms, however deep those lie. Each is within a sphere whose radius is about 0.4 of its atom's shortest bond, so a change in that bond at the face changes the value by that alone.", "The cut leaves half of one plane on each side, and a face that ends in a whole plane can have very different values.", "The cut breaks 27.1 Fe–Fe (2.74 to 2.82 Å), 27.1 Fe–Sn (2.74 to 2.82 Å) and 9.0 Fe–C (1.96 Å) bonds per nm², for the two new faces together.", "The slab is bare and stoichiometric. A learned potential (PET-OMat) chose its cut and starting positions, from which r²SCAN relaxed it. A reconstruction may have been missed, and no other thickness was tried.", "The values leave out spin–orbit coupling.", "The remaining notes are on the crystal's structure and ground state.", "r²SCAN puts the magnetic metals Cr, Fe and Co too low in energy beside many of their compounds, so one that has been made can seem unstable, most of all where that element is among its competing phases. r²SCAN puts grey tin, the reference for Sn, about 0.1 eV per atom too far below white tin, the metal (against the real difference in Mehl et al., arXiv:2010.07168). So a metal's formation energy can be about 0.1 eV too high for each Sn atom, as our fit to measured intermetallics also finds, with a wide scatter. That changes its energy above the hull only where elemental Sn is a competing phase.", "r²SCAN can give a metal moments that are too large, or that the real one lacks, and can choose the wrong order."], "caution": "The crystal's structure or ground state is in some doubt; see the notes after the results.", "structure": {"cell": {"a": 3.929}, "sites": [["Fe", "3c", 0, 0.5, 0.5], ["Sn", "1a", 0, 0, 0], ["C", "1b", 0.5, 0.5, 0.5]], "relaxed_in": "r²SCAN", "starting_structure": "a calculated one from the Materials Project", "slab": {"atoms": 40, "thickness_A": 11.0, "surface_cell": {"a": 5.63, "b": 7.86, "gamma": 87.7}}}, "values": {"surface_energy_J_per_m2": 1.54, "work_function_eV": 4.3, "tensile_surface_stress_averaged_over_directions_N_per_m": 0.7, "outer_atoms_move_out_from_slab_middle_A": {"Fe": -0.35}, "moment_within_spheres_of_topmost_atoms_μB": {"Fe": 2.5}, "their_moment_within_spheres_in_the_crystal_μB": {"Fe": 2.2}}, "ground_state": {"method": "r²SCAN", "program": "dft", "energy_above_hull_meV_per_atom": 172, "magnetic_order": "antiferromagnetic"}, "notes_on_the_results": {"notes": ["Another cut of this face gives 1.75 J/m², as the mean of its two sides.", "The remaining notes are on the crystal's structure and ground state.", "In its magnetic order, a distortion strains the crystal by up to 2.7%, which is averaged out in the structure that is given."]}, "run_times": {"this_property": ["The learned potential PET-OMat, first guess at the structure, which DFT may not use (10 atoms): 13 s on 4 vCPUs (AMD EPYC).", "The learned potential PET-OMat, screening and relaxations of candidate slabs, 3 runs (at most 96 atoms): from 34 s (1 face) to 75 s (7 faces) on 16 vCPUs (Intel Xeon), summing to 2.5 min.", "r²SCAN relaxation in a fixed cell, 5 runs (spin-polarised, cell with vacuum): from 94 s (40 atoms, 35 k-points, 6 steps) to 8.7 min (60 atoms, 28 k-points, 6 steps) on 16 vCPUs, summing to 21 min.", "r²SCAN single point, 8 runs (spin-polarised): from 44 s (10 atoms, 1,500 k-points) to 6.4 min (40 atoms, 70 k-points, cell with vacuum) on 16 vCPUs (AMD EPYC), summing to 18 min.", "r²SCAN single point (60 atoms, 60 k-points, spin-polarised, cell with vacuum): 6.6 min on 32 vCPUs (AMD EPYC).", "Together these used 15 vCPU-hours.", "These runs were for 5 cuts of its faces together."]}}